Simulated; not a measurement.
{"formula": "Ba6Bi2SbN", "space_group": "P2_1/c", "property": "refractive index and optical absorption", "method": {"name": "r²SCAN with spin–orbit coupling, by independent particles, with the shift that would give HSE06's gap without the coupling, and without excitons, local fields or phonons", "program": "dft", "known_error": "In our tests it missed 15 measured gaps of compounds of Tl, Pb or Bi by 0.4 eV on average, mostly too low, and eight refractive indices were 4% too high."}, "notes": ["Each transition is smeared by 0.1 eV, which limits how well an onset is placed.", "The remaining notes are on the crystal's structure and ground state.", "Without spin–orbit coupling, a narrow gap in r²SCAN+rVV10 of a compound of Sb, Te, Hg or Tl can be too wide as well as too narrow."], "values": {"refractive_index_at_long_wavelengths": 3.08, "electronic_permittivity": 9.47, "refractive_index_at_589_nm": 3.69, "refractive_index_at_589_nm_by_polarisation": {"at 18° from c": 3.56, "along b": 3.77, "at 16° from a": 3.75}, "birefringence_at_long_wavelengths": 0.127, "birefringence_at_589_nm": 0.217, "abbe_number": null, "onset_of_direct_absorption_at_1_per_μm_eV": 1.16, "onset_above_band_gap_eV": 0.25, "onset_of_direct_absorption_at_10_per_μm_eV": 1.62, "direct_absorption_at_589_nm_per_μm": 31, "efficiency_of_an_ideal_solar_cell_0.5_μm_thick_by_direct_absorption_percent": 25.4}, "structure": {"cell": {"a": 8.05, "b": 8.669, "c": 14.184, "beta": 124.24}, "sites": [["Ba", "4e", 0.1735, 0.0397, 0.275], ["Ba", "4e", 0.2651, 0.6713, 0.0498], ["Ba", "4e", 0.3906, 0.2153, 0.0563], ["Bi", "4e", 0.2744, 0.0718, 0.7501], ["Sb", "2a", 0, 0, 0], ["N", "2d", 0.5, 0, 0.5]], "relaxed_in": "r²SCAN+rVV10", "starting_structure": "a calculated one from the Alexandria database"}, "ground_state": {"method": "r²SCAN+rVV10", "program": "dft", "energy_above_hull_meV_per_atom": 126, "magnetic_order": "none"}, "notes_on_the_results": {"notes": ["Every transition is moved up by 0.17 eV, which without the coupling would make the least direct gap 1.06 eV, as in HSE06. The coupling narrows r²SCAN's least direct gap by 0.11 eV, to 0.78 eV, which the shift makes 0.96 eV. It narrows r²SCAN's band gap by 0.08 eV, and the same change turns the 0.99 eV in HSE06 into 0.91 eV.", "Some polarisation reaches 1 per μm at 1.13 eV, and at 1.29 eV all of them do, a spread of 0.16 eV. The first polarisation lies nearly perpendicular to the bc plane and the last at 12° from c, 74° apart.", "Up to 8 eV, the mean ε₂, smoothed by 0.1 eV, has a peak of 12 at 2.3 eV.", "Light of 589 nm lies above the direct gap, so the index there is the real part of a complex one, which we haven't tested and which can change fast with the wavelength. The mean index doesn't rise from 656 nm to 486, where it is 3.81 and 2.92, so it has no Abbe number.", "Sunlight (AM1.5G) offers 52.1 mA/cm² above the band gap of 0.91 eV, of which a film 500 nm thick on a mirror, with no reflection at its front, absorbs 44.3. With only the radiative loss of a perfect absorber with that gap, a film's efficiency would be 25.4%.", "Without the coupling, by the same functional and shift, absorption would reach 1 per μm at 1.28 eV, which is 0.29 eV above its band gap of 0.99 eV; the spread between polarisations would be 0.19 eV; at 589 nm the absorption would be 23 per μm and the index 3.74; a film's efficiency would be 24.6%.", "The onsets share the error of HSE06's gap. In our tests on 27 semiconductors to which it gave under 1 eV, HSE06 missed the measured gap by 0.2 eV on average."]}, "run_times": {"this_property": ["r²SCAN single point (20 atoms, 12 k-points): 16 s on 4 vCPUs (AMD EPYC).", "r²SCAN single point (20 atoms, 60 k-points): 19 s on 16 vCPUs (Intel Xeon).", "r²SCAN single point with band energies, 3 runs (20 atoms, 36 k-points): from 16 s (bands at 15 k-points) to 34 s (bands at 85 k-points) on 16 vCPUs (AMD EPYC), summing to 75 s.", "HSE06 single point with band energies (20 atoms, 12 k-points, bands at 8 k-points): 34 s on 32 vCPUs (Intel Xeon).", "r²SCAN+SOC single point with band energies (20 atoms, 24 k-points, with a search for the band edges over many further k-points): 49 s on 16 vCPUs (AMD EPYC).", "r²SCAN+SOC ground state and band symmetries (20 atoms, 4×4×4 k-mesh): 8.5 min on 16 vCPUs (AMD EPYC).", "r²SCAN+SOC single point with independent-particle optics (20 atoms, 24 k-points, 192-point k-mesh for the optics, 612 bands): 14 min on 16 vCPUs (AMD EPYC).", "r²SCAN single point with independent-particle optics, 2 runs (20 atoms, 306 bands): 74 s (48 k-points, 24-point k-mesh for the optics, k·p interpolation between the k-points) and 1.8 min (24 k-points, 192-point k-mesh for the optics) on 16 vCPUs (AMD EPYC).", "Together these used 7.6 vCPU-hours."]}}